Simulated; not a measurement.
{"formula": "C14H16N2O2S4", "space_group": "P2_1/c", "property": "relaxed structure and formation energy", "method": {"name": "r²SCAN+rVV10", "program": "dft", "known_error": "On molecular and organic crystals with hydrogen in our tests, none with a Hubbard U, it put 14 formation energies 0.1 eV per atom below their measured enthalpies, and made volumes 5% too small, on average. Its competing phases and elements may have used any of our builds. Put on one zero, their energies agreed within 0.13 meV per atom in nine of ten, but about one magnetic run in fifty ended in another state."}, "notes": ["The hull is built from a list of measured and predicted phases of these elements, in the same method. Most of those were relaxed by a learned potential and then loosely by DFT, which in a few left the potential's cell as it was.", "The formation energy leaves out zero-point energy, which matters with so much hydrogen, and in our tests those of compounds rich in N–H bonds lay 0.06 to 0.19 eV per atom below their measured enthalpies.", "The cohesive energy is relative to free atoms, and not to free molecules.", "An organic compound can lie far above the hull and still keep, since its bonds change only over high barriers.", "The groups are judged by their atoms' distances, and leave out bonds to metals.", "A label such as C1 counts that element's sites, in the structure's order.", "The formation energy is relative to graphite, H₂ molecules, O₂ molecules, N₂ molecules and orthorhombic S₈.", "Our list of phases has no other structure of this formula, so none was compared.", "In a crystal of molecules, the gap in r²SCAN+rVV10 was typically 35 to 45% narrower than by G₀W₀ in our tests."], "caution": "Some of these results are doubtful; see the notes after them.", "values": {"formation_energy_eV_per_atom": -0.114, "energy_above_hull_meV_per_atom": 204, "cohesive_energy_eV_per_atom": 4.66, "band_gap_eV": 2.06, "gap_is_direct": false, "least_direct_gap_eV": 2.09, "density_g_per_cm3": 1.6, "volume_Å3_per_atom": 10.2, "magnetic_order": "none", "covalent_groups_of_non_metals_per_formula_unit": {"C14H16N2O2S4": 1}, "dimensions_of_bonding": 0, "is_polar": false, "nearest_neighbours_Å": {"H–N": 1.02, "C–H": 1.09, "C–O": 1.23, "C–N": 1.36, "C–C": 1.4, "C–S": 1.75}, "neighbours": {"C1 and C4": "3 H at 1.09 Å and 1 S at 1.81 to 1.82 Å", "C2 and C5": "2 C at 1.40 to 1.41 Å (107° apart) and 1 S at 1.75 Å", "C3 and C6": "1 N at 1.36 to 1.37 Å and 2 C at 1.40 to 1.43 Å", "C7": "1 H at 1.11 Å, 1 O at 1.23 Å and 1 C at 1.43 Å (O–C–C 124°)", "H1, H2, H3, H4, H5, H7 and H8": "1 C at 1.09 to 1.11 Å", "H6": "1 N at 1.02 Å, facing 1 S at 2.38 Å (N–H···S 132°)", "O": "1 C at 1.23 Å", "N": "1 H at 1.02 Å and 2 C at 1.36 and 1.37 Å (C–N–C 110°)", "S1 and S2": "2 C at 1.75 to 1.82 Å (99 to 101° apart)"}, "lowest_mixture_of_other_formulas": [{"formula": "C", "share_of_atoms": 0.342}, {"formula": "(NH4)2S5", "space_group": "P2_1/c", "share_of_atoms": 0.296, "formation_energy_eV_per_atom": -0.3, "structure_is_from": "the Materials Project"}, {"formula": "H2O", "space_group": "R-3", "share_of_atoms": 0.158, "formation_energy_eV_per_atom": -1.067, "structure_is_from": "the Materials Project"}, {"formula": "CH4", "space_group": "I-43m", "share_of_atoms": 0.132, "formation_energy_eV_per_atom": -0.258, "structure_is_from": "the Materials Project"}, {"formula": "(NH4)2S", "space_group": "Fm-3m", "share_of_atoms": 0.072, "formation_energy_eV_per_atom": -0.377, "structure_is_from": "OQMD"}], "energy_above_that_mixture_meV_per_atom": 204}, "structure": {"cell": {"a": 4.996, "b": 8.183, "c": 19.155, "beta": 98.01}, "sites": [["C", "4e", -0.0215, 0.1349, 0.2352], ["C", "4e", 0.0581, 0.116, 0.4141], ["C", "4e", 0.0711, 0.0024, 0.47], ["C", "4e", 0.16, 0.0591, 0.93], ["C", "4e", 0.2348, 0.0588, 0.368], ["C", "4e", 0.3568, 0.584, 0.8977], ["C", "4e", 0.4457, 0.1864, 0.6278], ["H", "4e", 0.0159, 0.1724, 0.1828], ["H", "4e", -0.0965, 0.4904, 0.7325], ["H", "4e", 0.0681, 0.5617, 0.4279], ["H", "4e", 0.1653, 0.7167, 0.245], ["H", "4e", 0.258, 0.0863, 0.9831], ["H", "4e", 0.2966, 0.7128, 0.9912], ["H", "4e", 0.302, 0.0678, 0.8919], ["H", "4e", 0.3882, 0.147, 0.6789], ["O", "4e", 0.3459, 0.1923, 0.0966], ["N", "4e", 0.2538, 0.6145, 0.9589], ["S", "4e", 0.1204, 0.6991, 0.5943], ["S", "4e", 0.3055, 0.1465, 0.2895]], "relaxed_in": "r²SCAN+rVV10", "before_relaxation": {"source": "a measured one from the Crystallography Open Database", "space_group": "P2_1/c", "cell": {"a": 4.918, "b": 8.581, "c": 19.885, "beta": 97.07}, "sites": [["C", "4e", 0.0354, 0.0739, 0.2388], ["C", "4e", 0.0681, 0.1124, 0.4186], ["C", "4e", 0.0727, 0.0024, 0.4702], ["C", "4e", 0.1581, 0.0725, 0.9302], ["C", "4e", 0.2429, 0.0561, 0.3726], ["C", "4e", 0.3525, 0.5839, 0.8981], ["C", "4e", 0.4515, 0.1865, 0.627], ["H", "4e", 0.0378, 0.1235, 0.1956], ["H", "4e", 0.0537, 0.5367, 0.7338], ["H", "4e", 0.0831, 0.5308, 0.4303], ["H", "4e", 0.1347, 0.5965, 0.2442], ["H", "4e", 0.2542, 0.0954, 0.9741], ["H", "4e", 0.263, 0.687, 0.9761], ["H", "4e", 0.2827, 0.0791, 0.8968], ["H", "4e", 0.3859, 0.1599, 0.6674], ["O", "4e", 0.3663, 0.1947, 0.0989], ["N", "4e", 0.2458, 0.6133, 0.957], ["S", "4e", 0.1163, 0.7118, 0.5896], ["S", "4e", 0.3138, 0.1456, 0.297]]}}, "measured": ["The calculation began from the structure of COD 7117051 (Chem.Commun., 2015, doi:10.1039/C5cc02279G)."], "notes_on_the_results": {"notes": ["DFT reaches this structure both by itself and after a learned potential has taken the relaxation's first steps. No distortion of lower symmetry was looked for, except any that an order of spins or orbitals brings, so the crystal may be unstable against one.", "The crystal's relaxation moved far from the starting structure.", "Its volume ends 7% smaller than in the measured structure from which it began. The calculation leaves out thermal and zero-point expansion.", "The strongest bonds, judged by their lengths, form separate C₁₄H₁₆O₂N₂S₄ groups, and the shortest contact between those is H–H at 2.29 Å. Between atoms other than H it is C–O at 3.24 Å.", "No moments survive from a start with parallel spins.", "The band gap is indirect, from a point near k = (0.4, 0, −0.57) to the zone-boundary point k = (0.5, 0.5, 0). The least direct gap lies at the zone-boundary point k = (0.5, 0.5, 0). Here k is in the reciprocal axes of the conventional cell."]}, "run_times": {"relaxation_and_ground_state": ["The learned potential PET-MAD, first guess at the structure, which DFT may not use (76 atoms): 53 s on 4 vCPUs (AMD EPYC).", "r²SCAN+rVV10 single point, 2 runs (76 atoms, 12 k-points, spin-polarised): 10 to 11 s each on 16 vCPUs (AMD EPYC).", "r²SCAN+rVV10 relaxation, 5 runs (76 atoms): from 24 s (8 k-points, 7 steps) to 1.7 min (12 k-points, 18 steps) on 16 vCPUs, summing to 4.0 min.", "r²SCAN+rVV10 single point with band energies, 3 runs (76 atoms, 12 k-points): from 10 s (bands at 19 k-points) to 21 s (bands at 44 k-points) on 16 vCPUs (AMD EPYC), summing to 46 s.", "Together these used 85 vCPU-minutes."]}}